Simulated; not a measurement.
{"material": "amorphous Si₉₀H₁₀ at 2.267 g/cm³", "family": "covalent amorphous films", "design": {"base": "Si", "second": "H", "second_percent": 10, "third": null, "third_percent": 0, "fourth": null, "fourth_percent": 0, "packing": 99}, "nominal_atomic_percent": {"H": 10.0, "Si": 90.0}, "method": "One cell of this glass, which learned potentials quenched from the melt and DFT then relaxed. One cell's values scatter about the glass's. Springs hindered gas molecules from forming while it was hot, and where there is Si they also hinder any O from bonding to C or H. The density is an input. So fast a quench leaves far more dangling bonds than a real film has, and the composition may really crystallise or unmix. VASP then calculated the cells in r²SCAN+rVV10 at one k-point, without spin. A cell counts as relaxed if no force is over 0.15 eV/Å. A learned potential proposes how the ions follow a strain or a field, and directions in which it slides are pinned. That can leave one cell's modulus a fifth too high. The moduli are Voigt's averages, an upper bound. Neighbours are counted within 0.4 Å of the sum of their covalent radii but not across four-membered rings, and their means are over the atoms other than hydrogen. The mean bond length averages each kind of bond's median, and leaves out bonds to hydrogen. The formation energy is from the elements' crystals and molecules, whose runs had their own cutoff and k-meshes, with no correction. The electrons' responses are plain r²SCAN's. The spectrum is of independent electrons on a finer mesh, with the empty bands raised by HSE06's shift. The index is at 633 nm, from ε∞ in a finite field, with that spectrum's dispersion. A defect's absorption can pull a cell's index below √ε∞.", "check_against_measurements": {"summary": "Against measurements on deposited films, at their measured densities, this method's mean error, and its root-mean-square error in a change, were: Young's modulus 15% high and 31% (9 cases, and 4 with no value); index 31% high and 76% (10 cases, and 7 with no value); dielectric constant κ 4% low and 23% (13 cases, and 1 with no value). Over amorphous materials of all sorts, they were 1% high and 2% for 50 bond lengths, and 1% high and 13% for 53 coordination numbers. The index did no better than predicting no change. No formation energy or thermal conductivity was compared.", "properties": {"Young's modulus": {"bar": "missed, with an error in a change of 31%, against a bar of 22% and 143% for predicting no change", "least_change_taken_as_resolved": "37%"}, "dielectric constant κ": {"bar": "missed, with an error in a change of 23%, against a bar of 15% and 40% for predicting no change", "least_change_taken_as_resolved": "27%"}, "mean bond length": {"bar": "missed, with an error in a change of 2.7% among films, against a bar of 2% and 22% for predicting no change", "least_change_taken_as_resolved": "4%"}, "mean coordination number": {"bar": "missed, with an error in a change of 13% (15% among films), against a bar of 10% and 69% for predicting no change", "least_change_taken_as_resolved": "17%"}}, "failed": {"refractive index": "an error in a change of 76%, against a bar of 3.5% and 18% for predicting no change"}}, "atoms_in_the_cell": {"H": 10, "Si": 96}, "density_g_per_cm3": 2.267, "youngs_modulus_gpa": 110.532, "mean_coordination": 4.021, "mean_bond_length_angstrom": 2.355, "formation_energy_ev_per_atom": 0.256, "pressure_gpa": 0.439, "bulk_modulus_gpa": 74.72, "shear_modulus_gpa": 44.091, "hse06_gap_between_levels_at_gamma_ev": 0.553, "failures": ["It gave no response to a field. Its ε∞ was very uneven or far too large, as a level in the gap can make it, and is left out."], "structure_from_the_learned_potential": {"cubic_cell_side_angstrom": 12.562, "positions_angstrom": {"H": [[1.498, 9.244, 9.761], [4.684, 5.934, 5.784], [4.919, 4.022, 1.507], [2.755, 4.748, 3.754], [6.341, 3.945, 2.659], [3.042, 7.948, 8.866], [4.002, 5.693, 2.032], [12.359, 6.912, 8.678], [4.711, 6.568, 9.433], [4.296, 2.962, 3.279]], "Si": [[2.85, 1.239, 7.009], [2.504, 7.29, 7.651], [3.873, 8.626, 11.655], [0.973, 6.469, 1.153], [9.582, 10.484, 0.735], [7.451, 2.087, 7.666], [12.304, 8.396, 1.827], [4.679, 0.38, 5.872], [6.234, 2.12, 5.599], [4.202, 11.009, 4.557], [7.601, 6.53, 1.009], [8.002, 3.383, 12.375], [5.001, 3.181, 9.67], [1.699, 4.833, 10.289], [8.026, 8.141, 9.954], [3.102, 6.872, 2.074], [3.768, 4.361, 11.239], [2.505, 7.461, 4.216], [0.927, 8.665, 6.552], [4.019, 10.814, 2.244], [10.892, 10.507, 9.105], [0.749, 6.653, 11.393], [11.35, 11.592, 3.863], [2.153, 9.691, 4.812], [5.134, 4.107, 6.021], [7.281, 10.311, 0.345], [7.205, 10.254, 10.614], [0.094, 5.072, 6.463], [4.938, 10.276, 10.423], [0.576, 10.205, 3.127], [6.995, 6.487, 11.305], [7.784, 11.462, 6.566], [8.811, 5.369, 5.306], [0.279, 4.237, 1.631], [0.919, 10.952, 12.119], [1.906, 2.007, 5.018], [5.387, 1.145, 0.185], [9.924, 6.443, 1.004], [12.37, 3.006, 5.434], [8.06, 1.852, 4.177], [3.524, 3.625, 4.359], [4.708, 6.546, 10.932], [10.458, 5.731, 7.036], [11.523, 6.554, 9.879], [11.075, 7.047, 3.246], [1.59, 8.858, 11.204], [1.198, 1.496, 11.951], [4.364, 8.682, 1.374], [4.028, 7.279, 5.946], [10.285, 4.552, 9.205], [5.813, 12.045, 7.698], [11.182, 2.201, 9.085], [8.895, 0.999, 6.205], [10.61, 8.505, 0.17], [0.309, 6.881, 4.967], [0.311, 3.007, 10.501], [1.932, 5.069, 7.992], [11.166, 1.456, 6.806], [1.863, 11.511, 1.719], [6.923, 4.28, 10.499], [1.567, 1.002, 2.868], [11.645, 1.181, 0.473], [2.017, 2.633, 1.287], [6.669, 8.5, 1.69], [10.296, 0.058, 10.016], [2.205, 12.352, 10.702], [9.175, 7.546, 4.481], [2.239, 11.835, 8.343], [11.811, 1.071, 2.764], [4.511, 12.499, 10.968], [7.902, 0.269, 2.444], [5.936, 11.923, 1.538], [9.824, 4.765, 11.861], [4.152, 3.134, 0.624], [0.287, 10.606, 7.728], [4.28, 10.399, 8.215], [9.122, 3.828, 3.564], [9.754, 10.304, 7.107], [7.99, 12.539, 10.576], [10.335, 8.503, 10.367], [8.065, 4.143, 8.533], [7.545, 4.391, 1.903], [7.046, 5.41, 6.876], [11.576, 3.425, 12.385], [9.273, 10.981, 2.962], [7.773, 1.102, 0.122], [11.418, 3.305, 3.337], [7.389, 7.654, 7.688], [7.787, 9.212, 3.602], [11.467, 11.725, 6.213], [3.692, 3.421, 7.725], [6.133, 1.029, 9.413], [11.136, 11.773, 12.049], [5.512, 8.846, 6.813], [9.552, 7.998, 6.709], [6.373, 10.188, 5.14]]}}, "structure_relaxed_by_dft": {"cubic_cell_side_angstrom": 12.562, "positions_angstrom": {"H": [[1.531, 9.228, 9.75], [4.911, 6.139, 5.631], [4.996, 4.012, 1.447], [2.392, 4.92, 4.111], [6.314, 3.991, 2.722], [3.075, 7.878, 8.861], [3.971, 5.613, 2.112], [12.379, 6.868, 8.617], [4.737, 6.552, 9.416], [3.991, 3.396, 3.164]], "Si": [[2.839, 1.224, 7.018], [2.552, 7.217, 7.637], [3.9, 8.586, 11.683], [0.97, 6.444, 1.146], [9.561, 10.458, 0.755], [7.613, 2.229, 7.614], [12.331, 8.402, 1.818], [4.703, 0.428, 5.876], [6.228, 2.214, 5.626], [4.197, 11.052, 4.557], [7.611, 6.513, 0.976], [7.891, 3.346, 12.302], [5.148, 3.253, 9.575], [1.765, 4.773, 10.306], [8.018, 8.179, 9.91], [3.086, 6.812, 2.109], [3.866, 4.322, 11.2], [2.443, 7.449, 4.232], [0.962, 8.633, 6.577], [4.005, 10.792, 2.244], [10.903, 10.439, 9.081], [0.794, 6.603, 11.376], [11.356, 11.563, 3.883], [2.161, 9.698, 4.828], [5.052, 4.14, 6.016], [7.272, 10.299, 0.321], [7.193, 10.272, 10.59], [12.485, 5.013, 6.574], [4.922, 10.291, 10.475], [0.6, 10.202, 3.136], [7.065, 6.493, 11.255], [7.815, 11.518, 6.539], [8.669, 5.418, 5.09], [0.334, 4.207, 1.687], [0.908, 10.906, 12.107], [1.894, 2.038, 5.048], [5.369, 1.101, 0.157], [9.935, 6.445, 1.063], [12.325, 2.97, 5.454], [8.039, 1.855, 4.179], [3.348, 3.816, 4.435], [4.762, 6.522, 10.92], [10.164, 5.686, 6.942], [11.576, 6.524, 9.841], [11.069, 7.108, 3.261], [1.618, 8.817, 11.192], [1.257, 1.444, 12.012], [4.336, 8.634, 1.417], [4.049, 7.335, 5.897], [10.353, 4.412, 9.776], [5.859, 12.083, 7.7], [11.216, 2.082, 9.161], [8.957, 1.035, 6.178], [10.614, 8.489, 0.176], [0.253, 6.84, 5.057], [0.344, 2.963, 10.564], [1.892, 5.016, 8.0], [11.196, 1.381, 6.821], [1.867, 11.518, 1.701], [7.141, 4.36, 10.263], [1.596, 0.996, 2.906], [11.707, 1.098, 0.523], [2.076, 2.624, 1.325], [6.646, 8.476, 1.644], [10.299, 12.532, 10.045], [2.198, 12.323, 10.698], [9.129, 7.602, 4.424], [2.233, 11.828, 8.338], [11.83, 1.034, 2.807], [4.494, 12.535, 10.909], [7.878, 0.274, 2.44], [5.919, 11.903, 1.535], [9.814, 4.626, 12.103], [4.194, 3.114, 0.601], [0.31, 10.544, 7.749], [4.294, 10.467, 8.263], [9.089, 3.801, 3.448], [9.756, 10.294, 7.082], [7.981, 12.534, 10.54], [10.345, 8.456, 10.359], [8.447, 4.323, 8.257], [7.46, 4.355, 1.834], [6.993, 5.447, 6.791], [11.613, 3.331, 12.488], [9.263, 10.999, 2.976], [7.764, 1.063, 0.091], [11.401, 3.277, 3.341], [7.281, 7.691, 7.648], [7.747, 9.235, 3.551], [11.514, 11.662, 6.224], [3.663, 3.384, 7.731], [6.216, 1.112, 9.35], [11.128, 11.727, 12.085], [5.448, 8.962, 6.794], [9.431, 8.013, 6.661], [6.383, 10.257, 5.105]]}}, "run_times": ["melt and quenches on learned NEPs in LAMMPS, and an anneal on PET-MAD-S 1.6, 6 runs (105 to 111 atoms): 4,664 to 6,010 s each on 4 vCPUs (AMD EPYC).", "r²SCAN+rVV10 relaxation in VASP, 6 runs (105 to 111 atoms): 240 to 529 s each on 16 vCPUs (AMD EPYC).", "r²SCAN response to a field in VASP, 3 runs (105 to 106 atoms): 598 to 1,487 s each on 16 vCPUs (AMD EPYC, Intel Xeon).", "r²SCAN+rVV10 force constants in VASP, 3 runs (105 to 106 atoms): 420 to 460 s each on 16 vCPUs (AMD EPYC).", "r²SCAN+rVV10 elastic constants in VASP, 6 runs (105 to 111 atoms): 507 to 796 s each on 16 vCPUs (AMD EPYC).", "HSE06 levels in VASP, 4 runs (105 to 111 atoms): 67 to 106 s each on 16 vCPUs (AMD EPYC).", "r²SCAN optical spectrum in VASP, 4 runs (105 to 111 atoms): 235 to 373 s each on 16 vCPUs (AMD EPYC).", "r²SCAN response to a field in VASP, with no result: 66 s on 16 vCPUs (AMD EPYC)."]}